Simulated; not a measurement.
{"material": "amorphous Fe₇₅.₈Si₁₃B₉Nb₂Ag₀.₂", "nominal_atomic_percent": {"Ag": 0.2, "B": 9.0, "Fe": 75.8, "Nb": 2.0, "Si": 13.0}, "how_its_cells_were_made": "The learned potential PET-OMat-S 1.0 cooled 4 melts of about 101 atoms (starting temperature 2400 to 2700 K) at 66 to 74 K/ps, with its pressure corrected to DFT's, to 45% of their starting temperature, and then to 300 K in a few ps. VASP, in r²SCAN at one k-point, with collinear spin from a ferromagnetic start, then relaxed each glass's atoms and volume at 0 K. So fast a quench leaves more disorder than a real glass has, and the composition may really crystallise or unmix.", "cell": "Number 3 of 4. One cell's values scatter about the glass's.", "atoms_in_the_cell": {"B": 8, "Fe": 74, "Nb": 2, "Si": 13}, "structure": {"method": "A learned potential's quench, relaxed in r²SCAN by VASP.", "cubic_cell_side_angstrom": 10.39, "positions_angstrom": {"B": [[7.34, 3.8, 6.68], [0.73, 0.39, 0.85], [2.37, 8.73, 8.02], [2.57, 2.68, 8.82], [0.72, 1.31, 6.58], [1.77, 4.0, 9.64], [9.7, 5.69, 4.1], [2.26, 0.74, 6.0]], "Fe": [[8.77, 8.94, 9.54], [1.16, 2.0, 2.09], [1.58, 0.01, 4.21], [6.29, 8.52, 9.64], [1.55, 9.25, 1.94], [1.17, 4.57, 5.53], [0.47, 4.21, 3.29], [5.95, 5.49, 6.76], [3.72, 4.79, 5.77], [4.55, 1.93, 8.98], [0.91, 7.33, 8.46], [6.11, 5.34, 4.15], [8.3, 4.85, 8.15], [4.27, 5.13, 2.32], [8.25, 7.0, 3.36], [5.17, 4.37, 0.15], [7.38, 9.6, 6.98], [6.16, 6.08, 9.13], [4.36, 7.08, 5.06], [4.93, 2.19, 1.49], [7.83, 4.47, 0.14], [6.88, 6.2, 1.53], [5.58, 8.1, 7.29], [9.48, 5.68, 1.53], [8.86, 2.68, 9.1], [3.1, 3.1, 0.49], [4.28, 9.16, 1.25], [10.34, 4.94, 9.65], [5.14, 2.81, 3.86], [2.02, 5.02, 7.83], [7.68, 9.33, 3.85], [5.52, 9.22, 5.13], [3.99, 0.97, 4.93], [6.54, 0.9, 5.04], [7.95, 7.14, 7.66], [1.28, 2.28, 4.84], [6.4, 3.56, 8.55], [2.8, 0.55, 0.23], [0.67, 3.07, 7.84], [9.86, 7.33, 5.53], [1.88, 8.07, 4.38], [9.52, 3.07, 1.24], [5.5, 0.06, 2.94], [0.78, 7.11, 0.46], [7.44, 1.74, 7.12], [7.42, 3.05, 4.79], [3.73, 6.84, 7.94], [1.07, 9.44, 6.52], [0.81, 2.09, 10.04], [2.86, 5.81, 10.08], [2.88, 2.66, 6.68], [6.99, 7.36, 5.36], [3.37, 9.23, 6.21], [5.7, 7.75, 2.99], [1.55, 4.76, 1.36], [8.38, 5.33, 5.64], [2.95, 7.23, 2.03], [7.19, 9.25, 1.44], [6.92, 2.24, 0.09], [9.15, 0.67, 0.29], [9.8, 0.33, 2.5], [5.35, 2.94, 6.3], [2.2, 0.69, 8.11], [9.4, 3.01, 6.18], [9.39, 8.41, 1.42], [8.38, 4.41, 3.15], [0.55, 6.78, 2.97], [1.92, 6.84, 6.26], [3.24, 1.01, 2.62], [2.87, 3.4, 3.43], [0.7, 9.61, 9.53], [4.17, 9.63, 8.8], [4.14, 4.27, 8.3], [9.77, 0.73, 8.04]], "Nb": [[7.47, 1.5, 2.55], [9.23, 0.4, 5.34]], "Si": [[6.41, 3.91, 2.09], [4.85, 6.93, 0.59], [9.54, 8.82, 7.39], [8.46, 6.72, 10.03], [3.66, 9.16, 3.58], [10.12, 8.84, 3.74], [7.46, 0.4, 9.05], [5.16, 0.48, 7.03], [5.5, 0.33, 0.17], [2.49, 5.75, 3.86], [9.58, 2.38, 3.7], [10.22, 5.58, 7.2], [2.7, 8.27, 10.1]]}}, "density": {"method": "The volume that VASP's r²SCAN gave after the learned potential's quench.", "known_error": "Against 31 measured amorphous metals it was 3% high on average, and its root-mean-square error in a change was 9%.", "g_per_cm3": 7.06}}